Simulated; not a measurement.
{"material": "amorphous Hf₅₀Ti₃₂La₁₈ oxide", "family": "amorphous high-κ oxides", "design": {"base": "Hf", "second": "Ti", "second_percent": 32, "third": "La", "third_percent": 18, "fourth": null, "fourth_percent": 0, "nitrogen": 0}, "nominal_atomic_percent": {"Hf": 17.18, "La": 6.19, "O": 65.64, "Ti": 11.0}, "method": "The learned potential PET-MAD-S 1.6 cooled 6 melts of about 99 atoms (starting temperature 4300 to 4500 K) at 94 to 290 K/ps, with its pressure corrected to DFT's, to 45% of their starting temperature, and then to 300 K in a few ps. r²SCAN+rVV10 then relaxed each glass's atoms and volume at 0 K. Springs kept the hot anions from pairing. So fast a quench leaves more disorder than a real glass has, and the composition may really crystallise or unmix. VASP then calculated the cells in r²SCAN+rVV10 at one k-point, without spin. A cell counts as relaxed if no force is over 0.15 eV/Å. A learned potential proposes how the ions follow a strain or a field, and directions in which it slides are pinned. That can leave one cell's modulus a fifth too high. The moduli are Voigt's averages, an upper bound. Neighbours are counted within 1.32 times the cation's usual distance to its three nearest anions, and their means are over the cations. The mean bond length averages each kind of bond's median. The formation energy is from the elements' crystals and molecules, whose runs had their own cutoff and k-meshes, with no correction. The electrons' responses are plain r²SCAN's. The spectrum is of independent electrons on a finer mesh, with the empty bands raised by HSE06's shift. Tauc's line is fitted where α is 30,000 to 200,000 per cm, and no gap is given where it ends well below the cells' lowest transitions. The index is at 633 nm, from ε∞ in a finite field, with that spectrum's dispersion.", "check_against_measurements": {"summary": "Against measurements on dense films and bulk glasses of oxides and oxynitrides, this method's mean error, and its root-mean-square error in a change, were: density 1% low and 5% (45 cases); Young's modulus 18% low and 21% (29 cases); index 1% high and 3% (34 cases); dielectric constant κ 3% low and 37% (76 cases); Tauc gap 13% low and 23% (31 cases, and 1 with no value). Over amorphous materials of all sorts, they were 1% high and 2% for 50 bond lengths, and 1% high and 13% for 53 coordination numbers. No formation energy or thermal conductivity was compared.", "properties": {"density": {"bar": "met", "least_change_taken_as_resolved": "12%"}, "Young's modulus": {"bar": "missed, with an error in a change of 21% (23% among films), against a bar of 11% and 64% for predicting no change", "least_change_taken_as_resolved": "26%"}, "refractive index": {"bar": "missed, with an error in a change of 4.1% among films, against a bar of 3.5% and 19% for predicting no change", "least_change_taken_as_resolved": "7%"}, "dielectric constant κ": {"bar": "missed, with an error in a change of 37% (45% among films), against a bar of 15% and 90% for predicting no change", "least_change_taken_as_resolved": "57%"}, "Tauc gap": {"bar": "missed, with an error in a change of 23%, against a bar of 9% and 39% for predicting no change", "least_change_taken_as_resolved": "26%"}, "mean bond length": {"bar": "missed, with an error in a change of 2.7% among films, against a bar of 2% and 22% for predicting no change", "least_change_taken_as_resolved": "4%"}, "mean coordination number": {"bar": "missed, with an error in a change of 13% (15% among films), against a bar of 10% and 69% for predicting no change", "least_change_taken_as_resolved": "17%"}}}, "density_g_per_cm3": {"mean": 7.217, "standard_error": 0.047, "cells": 6}, "youngs_modulus_gpa": {"mean": 128.732, "standard_error": 8.223, "cells": 5}, "refractive_index": {"mean": 2.164, "standard_error": 0.009, "cells": 4}, "static_dielectric_constant": {"mean": 23.3, "standard_error": 0.639, "cells": 4}, "tauc_gap_ev": {"mean": 4.405, "standard_error": 0.038, "cells": 4}, "mean_coordination": {"mean": 6.299, "standard_error": 0.028, "cells": 6}, "mean_bond_length_angstrom": {"mean": 2.142, "standard_error": 0.006, "cells": 6}, "formation_energy_ev_per_atom": {"mean": -3.626, "standard_error": 0.005, "cells": 6}, "reuss_lower_bound_on_youngs_modulus_gpa": 111.888, "neighbours": {"Hf": {"O": {"number": 6.333, "median_distance_angstrom": 2.102}}, "La": {"O": {"number": 7.889, "median_distance_angstrom": 2.515}}, "O": {"Hf": {"number": 1.656, "median_distance_angstrom": 2.102}, "La": {"number": 0.728, "median_distance_angstrom": 2.515}, "Ti": {"number": 0.91, "median_distance_angstrom": 1.917}}, "Ti": {"O": {"number": 5.379, "median_distance_angstrom": 1.917}}}, "spectrum": {"note": "Near and below the gap it includes the defect states that so fast a quench leaves.", "photon_energy_ev": [3.4, 3.9, 4.4, 4.9, 5.4, 5.9, 6.4, 6.9, 7.4], "epsilon_2": [0.0, 0.0, 0.021, 0.461, 1.595, 2.879, 3.452, 3.797, 4.594]}, "notes_on_the_results": {"remarks": ["1 of the 6 melts showed Bragg peaks at first, and ended amorphous only when cooled again, faster.", "Cell 3 gave no elastic constants. They came out unstable, which this method's noise can cause.", "HSE06's highest filled and lowest empty levels at Γ, which may be a defect's, lie 4.60, 4.49, 4.25, 4.29 eV apart in the cells. It puts the six levels on each side of the gap 1.22 eV further apart, on average, than r²SCAN does.", "Tauc's line is fitted to the cells' mean r²SCAN spectrum of independent electrons, raised by that much, where α is 30,000 to 200,000 cm⁻¹. α first reaches 10,000 cm⁻¹ at 4.65 eV and 100,000 cm⁻¹ at 5.20 eV.", "The cells' own indices are 2.169, 2.184, 2.167, 2.138, and those cells' mean density is 7.193 g/cm³."]}, "run_times": ["melt and quench on the learned potential PET-MAD-S 1.6 (with VASP's single points, to correct its pressure), 6 runs (99 atoms): 7,313 to 14,663 s each on 4 vCPUs (AMD EPYC).", "r²SCAN+rVV10 relaxation in VASP, 6 runs (99 atoms): 715 to 3,527 s each on 16 vCPUs (AMD EPYC, Intel Xeon).", "r²SCAN response to a field in VASP, 4 runs (99 atoms): 2,209 to 3,657 s each on 16 vCPUs (AMD EPYC, Intel Xeon).", "r²SCAN+rVV10 force constants in VASP, 4 runs (99 atoms): 822 to 1,049 s each on 16 vCPUs (AMD EPYC, Intel Xeon).", "r²SCAN+rVV10 elastic constants in VASP, 5 runs (99 atoms): 1,598 to 2,086 s each on 16 vCPUs (AMD EPYC, Intel Xeon).", "HSE06 levels in VASP, 4 runs (99 atoms): 238 to 597 s each on 16 vCPUs (AMD EPYC).", "r²SCAN optical spectrum in VASP, 4 runs (99 atoms): 1,094 to 1,331 s each on 16 vCPUs (AMD EPYC).", "r²SCAN+rVV10 elastic constants in VASP, with no result: 2,387 s on 16 vCPUs (AMD EPYC)."]}